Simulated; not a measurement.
{"formula": "ZrB12", "space_group": "Fm-3m", "property": "the thermal expansion, the Grüneisen parameter, and the volume and bulk modulus when warm", "method": {"name": "quasi-harmonic phonons, starting from the crystal as relaxed in r²SCAN", "program": "The DFT code; the learned potential PET-OMAD; the learned potential PET-MAD; the learned potential PET-OMat", "settings": {"functional": "r2SCAN", "axes": false}, "run_in": "r²SCAN", "by_quantity": ["bulk modulus: r²SCAN, Reuss's bound at 300 K", "Grüneisen parameter, linear thermal expansion: r²SCAN, quasi-harmonic to first order, at 300 K", "heat capacity: r²SCAN, quasi-harmonic to first order, at constant pressure, with the electrons' part, if any, at 300 K", "mean linear thermal expansion: r²SCAN, quasi-harmonic to first order"], "in_general": "Phonons at a few wavevectors are calculated with the crystal pulled and pushed, after relaxing it in the chosen functional. Grüneisen's relation gives the expansion, at the volume of 0 K. Further anharmonicity and magnetic disorder are left out. For 50 simple crystals at 300 K, PBEsol and r²SCAN were typically 5–10% off measurement, and one time in ten a quarter off (Adachi, 2009; Corruccini and Gniewek, 1961; others). The DFT code gives the forces and stresses. Our own scripts take the compliance and the phonons by finite differences, and sum over the modes. Learned potentials, on structures that they relaxed, usually guide the choice of wavevectors and swelling.", "caveats": ["Learned potentials only chose its wavevectors and screened its stability.", "This first-order formula was chosen here over the full quasi-harmonic one because it matched measured expansions better, and this crystal may have been among those compared."]}, "structure": {"cell": {"a": 7.393}, "sites": [["Zr", "4a", 0, 0, 0], ["B", "48i", 0.5, 0.1696, 0.1696]], "relaxed_in": "r²SCAN", "starting_structure": "a measured one from the Crystallography Open Database"}, "values": {"mean_linear_thermal_expansion_at_300_K_by_r²SCAN_in_10⁻⁶/K": 5.3, "mean_linear_thermal_expansion_from_300_to_1000_K_by_r²SCAN_in_10⁻⁶/K": 7.8, "mean_Grüneisen_parameter_at_300_K_by_r²SCAN": 1.34, "thermal_pressure_coefficient_at_300_K_by_r²SCAN_in_MPa/K": 3.67, "Reuss_bulk_modulus_at_300_K_by_r²SCAN_in_GPa": "229.1 (and 238.7 at 0 K without vibrations)", "heat_capacity_at_constant_pressure_at_300_K_by_r²SCAN_in_J/(K·mol_of_atoms)": 13.0, "volume_at_300_K_with_vibrations_by_r²SCAN_in_Å³_per_atom": "7.88 (and 7.77 without them)", "mean_linear_thermal_expansion_at_300_K_in_the_full_quasi-harmonic_approximation_by_r²SCAN_in_10⁻⁶/K": 5.5, "share_of_the_positive_part_of_the_expansion_at_300_K_that_modes_with_a_negative_Grüneisen_parameter_cancel_by_r²SCAN_in_%": 2}, "notes_on_the_results": {"notes": ["Thermal expansion, quasi-harmonic to first order, in the DFT code with r²SCAN. The phonons are frozen waves at 2 special wavevectors, in supercells of up to 26 atoms, with the crystal pulled and pushed by up to 0.8%. The wavevectors were chosen by the learned potentials PET-OMAD and PET-MAD, which give 3.6 and 4.1 × 10⁻⁶/K for the mean coefficient, on structures that the potentials relaxed and DFT didn't. In our tests such a set typically missed a denser one's mean coefficient by 1%, and one time in ten by 4%.", "At 300 K the mean linear coefficient is 5.3 × 10⁻⁶/K. The mean coefficient is 2.3 at 100 K, 3.8 at 200 K, 6.5 at 400 K, 7.3 at 500 K, 8.2 at 700 K, 8.9 at 1000 K and 9.2 at 1300 K, and averages 7.8 from 300 to 1000 K. The modes and the stiffness are kept as at 0 K, so a real crystal's coefficient usually rises further when hot.", "At 300 K the coefficient is the mean Grüneisen parameter, 1.34, times the heat capacity, 2.73 J/(K cm³), over three times the bulk modulus, 230.9 GPa by Reuss's bound, all at the volume that zero-point motion gives at 0 K. The first two multiply to the thermal pressure coefficient, by which the pressure rises at fixed volume: 3.67 MPa/K. The full quasi-harmonic approximation, which lets the crystal soften as it swells and here, as a simplification, takes each frequency as a straight line in the strain, gives 5.5 × 10⁻⁶/K, which is no surer.", "The lowest third of the modes, at 302 cm⁻¹ on average and with 77% of their kinetic energy on B, have a Grüneisen parameter of 1.52, and add 3.2 × 10⁻⁶/K to the mean coefficient. For the middle third (635 cm⁻¹, 100% on B) those are 1.12 and 1.4, and for the highest (949 cm⁻¹, 100% on B) 1.21 and 0.7. In our test, a finer set of wavevectors typically moved such a parameter by under 0.1, but by up to 0.4, and a frequency by up to 6%. Modes with a negative Grüneisen parameter cancel 2% of what the rest adds.", "Zero-point motion changes the static crystal's volume by +1.17%, and warming to 300 K by a further +0.26%, which makes 7.88 Å³ per atom. That takes the bulk modulus from the static crystal's 238.7 GPa to 229.1. The heat capacity at 300 K is 12.9 J/(K·mol of atoms) at constant volume, and 13.0 at constant pressure. Of each, 0.1 is the electrons'.", "The calculated modes' frequencies follow, in cm⁻¹ at the volume of 0 K, with each one's Grüneisen parameter under an even pressure in brackets. At L, which stands for 50.0% of the zone: 71 (9.81), 2 × 134 (2.93), 2 × 201 (0.70), 276 (−0.30), 2 × 333 (0.46), 2 × 417 (0.60), 438 (0.01), 2 × 448 (0.77), 466 (1.11), 489 (0.29), 2 × 565 (1.04), 609 (1.17), 2 × 655 (1.54), 681 (1.18), 695 (0.85), 2 × 706 (1.21), 2 × 740 (1.30), 824 (1.43), 2 × 849 (1.10), 880 (1.28), 2 × 889 (1.11), 982 (1.23), 2 × 1011 (1.29), 2 × 1039 (1.23), 1041 (1.35), 1044 (1.38). At X, which stands for 50.0% of the zone: 104 (4.80), 2 × 126 (3.18), 259 (−0.53), 2 × 340 (0.05), 2 × 346 (0.65), 354 (−0.19), 365 (0.11), 2 × 420 (0.99), 464 (0.93), 502 (1.09), 508 (0.43), 2 × 524 (1.03), 554 (1.16), 626 (0.85), 629 (1.60), 2 × 678 (1.48), 2 × 728 (1.21), 774 (1.22), 786 (1.49), 797 (1.34), 823 (1.04), 2 × 848 (1.10), 2 × 928 (1.10), 972 (1.19), 1005 (1.23), 1010 (1.36), 2 × 1036 (1.27), 1042 (1.37), 1046 (1.28).", "In DFT the crystal is stable at the wavevectors that were calculated, near the volume that zero-point motion gives it, and hasn't been tested elsewhere. The electrons are smeared by 0.25 eV, which can hide an instability that comes from states near the Fermi level. The crystal is stable throughout the zone in the learned potentials PET-OMAD, PET-MAD and PET-OMat, on structures that the potentials relaxed and DFT didn't. Left out are defects, melting and other changes of phase, and any anharmonicity beyond the modes' shift with strain."], "on_the_method": {"caveats": ["The wavevectors were chosen by the learned potentials PET-OMAD and PET-MAD, which give 3.6 and 4.1 × 10⁻⁶/K for the mean coefficient, on structures that the potentials relaxed and DFT didn't. In our tests such a set typically missed a denser one's mean coefficient by 1%, and one time in ten by 4%.", "For the middle third (635 cm⁻¹, 100% on B) those are 1.12 and 1.4, and for the highest (949 cm⁻¹, 100% on B) 1.21 and 0.7. In our test, a finer set of wavevectors typically moved such a parameter by under 0.1, but by up to 0.4, and a frequency by up to 6%."]}}, "run_times": {"this_calculation": ["The learned potential PET-OMAD, relaxation, and quasi-harmonic phonons in supercells (13-atom unit cell): 64 s on 4 vCPUs (AMD EPYC).", "The learned potential PET-MAD, relaxation, and quasi-harmonic phonons in supercells (13-atom unit cell): 69 s on 4 vCPUs (AMD EPYC).", "The learned potential PET-OMat, relaxation, and quasi-harmonic phonons in supercells (13-atom unit cell): 58 s on 4 vCPUs (AMD EPYC).", "r²SCAN single point, 8 runs (13 atoms, 7×7×7 k-mesh): 4 to 6 s each on 4 vCPUs (AMD EPYC), summing to 41 s.", "r²SCAN single point, 16 runs (26 atoms): from 9 s to 25 s (both of those: 168 k-points) on 16 vCPUs, summing to 4.2 min.", "Together these used 83 vCPU-minutes."]}}